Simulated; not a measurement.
{"formula": "ScIrPtZn", "space_group": "F-43m", "property": "optical response and colour of a metal", "method": {"name": "r²SCAN", "program": "dft", "known_error": "In our tests on 21 metals, its reflectance near 633 nm missed the measured one by 4 percentage points in the median, but by 19 to 28 in copper, TiN and AuAl₂, and in an earlier test by 38 in VN."}, "notes": ["The spectrum is that of independent particles, without local fields or spin–orbit coupling. The free electrons' damping isn't calculated, but taken as 0.1 eV. The transitions between bands are smeared by 0.1 eV, and their lifetimes, which would smooth peaks and dips, are left out.", "A reflectance is a flat surface's at normal incidence, and the colour is that of its mirror reflection in daylight. They and ε are means over polarisations. The film is free-standing and has that mean ε, and the sunlight is AM1.5G. The sphere is far smaller than the wavelength, and a value for a range is a mean over photon energy.", "The lowest plasmon is taken as the first energy at which ε₁ rises through zero with an ε₂ under 2, or under 5 if that zero is sharp. The strongest peak of energy loss can lie far higher. Over 8 eV ε₁ often grazes zero, so the plasmon can be many eV wide, and another zero could have counted. Its energy hasn't been tested against measurement."], "caution": "The crystal's structure or ground state is in some doubt; see the notes after the results.", "values": {"unscreened_plasma_energy_of_free_electrons_eV": 3.82, "lowest_plasmon_eV": 13.0, "interband_onset_eV": null, "reflectance_percent": {"450 nm": 45, "550 nm": 54, "633 nm": 60, "650 nm": 62}, "permittivity_at_633_nm": {"ε1": -6.7, "ε2": 15}, "interband_ε2": {"0.5 eV": 101, "0.75 eV": 73, "1 eV": 58, "1.25 eV": 42, "1.5 eV": 28, "2 eV": 15, "3 eV": 9.6, "5 eV": 12}, "plasmonic_quality_−ε1/ε2_at_633_nm": 0.44, "colour_CIELAB": {"L*": 79, "a*": 3, "b*": 9, "C*": 10}, "sunlight_absorbed_by_an_opaque_piece_percent": 37, "daylight_through_a_10_nm_film_percent": 31, "absorption_of_a_small_sphere_in_water_um2_per_um3": {"400 to 700 nm": 21, "700 to 1350 nm": 3.8}, "mean_interband_ε2_from_800_to_2500_nm": 57}, "structure": {"cell": {"a": 6.254}, "sites": [["Sc", "4a", 0, 0, 0], ["Ir", "4c", 0.25, 0.25, 0.25], ["Pt", "4d", 0.75, 0.75, 0.75], ["Zn", "4b", 0.5, 0.5, 0.5]], "relaxed_in": "r²SCAN", "starting_structure": "a calculated one from the Alexandria database"}, "ground_state": {"method": "r²SCAN", "program": "dft", "energy_above_hull_meV_per_atom": 53, "magnetic_order": "none"}, "notes_on_the_results": {"notes": ["The mean ε₁ first rises through zero at 2.94 eV, but with an ε₂ of 9.9 that is too damped to count as a plasmon. The lowest zero that is sharp, or has little loss, is the plasmon at 13.00 eV.", "Up to 8 eV, the mean ε₂ of the transitions between bands has local peaks of 14 at 4.1 eV and 13 at 5.2 eV. It is already over 1 at 0.3 eV, the lowest energy that is looked at, so no onset is given. A clear window, in which it stays under 1 just above the plasmon, is looked for only where the plasmon lies under 5 eV.", "Between 0.5 and 5 eV, a small sphere of it in water absorbs with its most prominent peak at 3.08 eV, where its cross-section for each volume is 29 μm² per μm³ and ε is 0.86 + 9.4i. By 5 eV that cross-section has risen further, to 38. The sphere's plasmon needs ε₁ near −3.5 and a small ε₂.", "The remaining notes are on the crystal's structure and ground state.", "The crystal lies 53 meV per atom above another structure of this formula, one from Alexandria in space group Pmmm."]}, "run_times": {"this_property": ["r²SCAN single point with independent-particle optics (4 atoms, 1,024 k-points, 65 bands, k·p interpolation between the k-points): 39 s on 4 vCPUs (Intel Xeon)."]}}